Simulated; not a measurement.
{"formula": "ScSnF5", "space_group": "C2/c", "property": "electric field gradients and quadrupole couplings", "method": {"name": "r²SCAN", "program": "dft", "known_error": "In our tests on 74 crystals, 83 quadrupole couplings of various elements lay typically 10% from the measured ones, and within 25% four times in five, though small ones can be far off."}, "notes": ["The gradients are for atoms at rest. Vzz is the tensor's principal value of largest size. A coupling is the size of eQVzz/h, for the isotope's tabulated quadrupole moment Q (Stone, IAEA, INDC(NDS)-0833, 2021). A site's number counts its element's sites in the structure's order.", "Spin–orbit coupling is left out, which can move the gradients at and beside Sn. In our tests it moved some heavy elements' by next to nothing, and Bi's in Bi₂Se₃ by over half.", "The remaining notes are on the crystal's structure and ground state.", "The gap of a halide in r²SCAN is typically 25 to 35% too narrow, by our tests."], "caution": "The crystal's structure or ground state is in some doubt; see the notes after the results.", "structure": {"cell": {"a": 8.151, "b": 7.358, "c": 7.788, "beta": 105.13}, "sites": [["Sc", "4a", 0, 0, 0], ["Sn", "4e", 0, 0.5266, 0.25], ["F", "4e", 0, 0.0774, 0.25], ["F", "8f", 0.0662, 0.2558, 0.6008], ["F", "8f", 0.2442, 0.0683, 0.0531]], "relaxed_in": "r²SCAN", "starting_structure": "a calculated one from the Alexandria database"}, "values": {"sites": {"Sc": {"Vzz_1e21_V_per_m2": -2.88, "asymmetry": 0.78, "Vzz_axis": "towards a neighbouring F", "isotope": "45Sc", "quadrupole_coupling_size_MHz": 15.3, "highest_NQR_line_MHz": 3.06}, "Sn": {"Vzz_1e21_V_per_m2": -16.4, "asymmetry": 0.57}, "F1": {"Vzz_1e21_V_per_m2": 5.19, "asymmetry": 0.27}, "F2": {"Vzz_1e21_V_per_m2": 8.56, "asymmetry": 0.13}, "F3": {"Vzz_1e21_V_per_m2": 5.76, "asymmetry": 0.35}}}, "ground_state": {"method": "r²SCAN", "program": "dft", "energy_above_hull_meV_per_atom": 34, "magnetic_order": "none"}, "notes_on_the_results": {"notes": ["The remaining notes are on the crystal's structure and ground state.", "The crystal's relaxation moved far from the starting structure."]}, "run_times": {"this_property": ["r²SCAN single point with electric field gradients (14 atoms, 192 k-points): 6 s on 16 vCPUs (AMD EPYC)."]}}